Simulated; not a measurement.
{"formula": "CaV2O6", "space_group": "C2/m", "property": "electronic permittivity and Born charges", "method": {"name": "HSE06 perturbation theory, with the ions held, on the structure from r²SCAN", "program": "dft", "known_error": "In our tests of HSE06 on 19 crystals without moments, the electronic permittivity was typically 2% from the measured one, and at worst 35% too low."}, "notes": ["The indices and the reflectance, at normal incidence, hold well below the gap and above the vibrations, and the polarisability is by Clausius and Mossotti's relation. A single permittivity is a mean over directions, and the single index and the reflectance follow from the mean electronic permittivity. The principal indices are listed lowest first, and the birefringence is their spread.", "Tensors have x along a and y in the plane of a and b, and a Born tensor is that of the atom at its site's listed position, with a row for each direction of the field. An element's sites are numbered in the structure's order.", "The structure's stability wasn't tested in HSE06.", "The remaining notes are on the crystal's structure and ground state.", "A crystal with this formula and space group has been made, but this one began from another, predicted structure, and needn't have the same arrangement of atoms.", "In our tests on thirteen oxides of pentavalent V, the gap in r²SCAN was from 13% narrower than the measured one to 30% wider, and more often wider."], "values": {"electronic_permittivity": 3.5, "refractive_index": 1.87, "principal_refractive_indices": [1.794, 1.849, 1.969], "birefringence": 0.175, "reflectance_below_the_gap": 0.092, "electronic_polarisability_Å3_per_formula_unit": 13.8, "electronic_permittivity_tensor": [[3.22, 0, 0.01], [0, 3.88, 0], [0.01, 0, 3.42]], "born_charges_e": [{"site": "Ca", "mean": 2.89, "tensor": [[3.14, 0, -0.54], [0, 2.41, 0], [0.53, 0, 3.12]]}, {"site": "V", "mean": 4.28, "tensor": [[3.46, 0, 0.38], [0, 5.66, 0], [-0.02, 0, 3.73]]}, {"site": "O1", "mean": -1.48, "tensor": [[-2.73, 0, 0.8], [0, -0.78, 0], [0.75, 0, -0.93]]}, {"site": "O2", "mean": -2.33, "tensor": [[-0.57, 0, 0.27], [0, -4.6, 0], [0.46, 0, -1.81]]}, {"site": "O3", "mean": -1.92, "tensor": [[-1.73, 0, -1.18], [0, -1.48, 0], [-1.45, 0, -2.54]]}]}, "structure": {"cell": {"a": 10.111, "b": 3.636, "c": 7.131, "beta": 103.51}, "sites": [["Ca", "2a", 0, 0, 0], ["V", "4i", 0.2362, 0, 0.6712], ["O", "4i", 0.0901, 0, 0.7282], ["O", "4i", 0.246, 0, 0.3964], ["O", "4i", 0.36, 0, 0.874]], "relaxed_in": "r²SCAN", "starting_structure": "a calculated one from the Alexandria database"}, "ground_state": {"method": "r²SCAN", "program": "dft", "energy_above_hull_meV_per_atom": 0, "magnetic_order": "none"}, "run_times": {"this_property": ["HSE06 single point (9 atoms, 24 k-points): 8 s on 16 vCPUs (AMD EPYC).", "HSE06 DFPT permittivity and Born charges with their ground state (9 atoms, 24 k-points, further k-points of its own for the field's response): 24 s on 16 vCPUs (AMD EPYC).", "Together these used 8.5 vCPU-minutes."]}}